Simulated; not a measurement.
{"step": "Ti(NH2)F4* + H* → Ti(NH2)F3* + HF*", "face": "TiN(100)", "about": "Part of a network of reactions for the thermal atomic layer deposition of TiN on itself. The slab was cut from the crystal at rev-vdW-DF2's lattice (a = 4.230 Å), and is 6.4 Å thick, with its lowest 50% of atoms held and N and Ti outermost. In rev-vdW-DF2 it had the lowest surface energy of 6 endings with the film's own formula, of 6 low-index faces that aren't polar, each in its smallest cell. In rev-vdW-DF2's tests of this slab with Cl, CO and an adatom, a finer k-mesh than the energies' moved an energy of adsorption by up to 0.03 eV (1.4%), a wider cell (where the site was the same) by 0.010 eV (0.5%), and more held layers by 0.12 eV (6.2%), where the percentages are of those energies' mean size. Its low work function can bring the program's warning of density in the vacuum, but 7.5 Å more vacuum moved the energies of NH₃, NH₂ and Br by under 0.001 eV (0.1% of their binding). Vibrations are taken on a rigid slab, so by the reduced mass the stretch of a bond to one of its N, other than H's, can be a quarter or more too low.", "method": "Plane-wave PAW DFT in our DFT code. rev-vdW-DF2 made the structures and vibrations, from starts that learned potentials proposed, and r²SCAN+rVV10, optB88-vdW and RPBE are single points on those structures. optB88-vdW is close kin to rev-vdW-DF2, so their agreement shows little, and RPBE has no dispersion, so it binds large fragments too weakly. A star marks what is adsorbed. Each fragment is alone in its cell on a clean face, where a film that grows is crowded and rough. Energies are electronic, with no zero-point energy unless they say so. The slab is Ti48N48, with its lowest 48 atoms held, in a cell of 1.07 nm² by 22.5 Å, with a dipole correction. Its k-mesh is 2×2 shifted for structures and 3×3 for energies, which are extrapolated from a Gaussian smearing of 0.2 eV. Each energy had a search for lower electronic states. rev-vdW-DF2's also tested for a magnet, and the other methods have spin only where it found one. Wavenumbers are with the slab held still, so by the reduced mass the stretch of a bond to one of its atoms is too low, by up to about half where that atom is much the lighter. Reactants and products are each at their lowest found, and apart, from runs that aren't among those timed here. Atoms count as bonded within 1.22 times the sum of their covalent radii plus 0.1 Å, and hollows of different stacking aren't told apart.", "search": "The learned potential PET-MAD began 18 scans and 40 guesses with the bonds half made, and refined the lowest, which it also tried at 24 other places. Another learned potential climbed from 32 copies of the lowest tops. DFT tried 3 of the lowest paths, and a lower one may exist. Moves between sites and conformers are taken to be faster than the step. One calculator jumped between all these structures, which is the likely cause of any warning on its trajectory's energy.", "known_errors": ["Against 15 barriers of small molecules on Ru, Rh, Ir and NiAl, derived from measurements (three are those of functionals that match molecular beams, one of them RPBE), the mean absolute error was 0.41 eV (46% of the mean size) in rev-vdW-DF2, 0.50 (55%) in r²SCAN+rVV10, 0.35 (39%) in optB88-vdW and 0.16 (18%) in RPBE. On average rev-vdW-DF2 put the 7 from the gas 0.56 eV (77%) too low, the 5 splittings on the surface 0.29 eV (31%) too low and the 3 recombinations 0.28 eV (22%) too high. In rev-vdW-DF2, 29 differences between them of over 0.2 eV (0.87 on average) were 58% off, and 86% had the right sign. So rev-vdW-DF2 missed our pass mark (0.2 eV and 25%, with differences under 50% off and 85% right in sign). RPBE met it. Trends between faces are barely tested. No measured case had a halogen, a precursor or a large ligand, or was on Mo or a silicide.", "In all 26 whole reactions that were checked against tabulated enthalpies (of metal halides, carbonyls and RuO₄), all four methods put the way from the gaseous precursor to the film too far uphill, by a mean 1.6 to 1.9 eV a molecule (47% to 57% of the mean size). Their spread doesn't show this error, and how it's shared among the steps is unknown.", "A random 162 steps were searched again on PET-MAD alone, about three times as hard and from another seed. In rev-vdW-DF2 its top was over 0.1 eV lower (about 14% of a typical barrier) in 24, and that much higher in 11. Only 10 of the lower ones were converged saddles that lead to the products, and those were at most 0.5 eV lower.", "As a test of the program alone, VASP made r²SCAN+rVV10 single points on the same structures for 1099 steps of smaller fragments without spin. Its barriers differed from our DFT code's by a mean 0.004 eV (0.6% of their mean size), and by at most 0.03."], "outcome": "The top is a saddle that was converged on DFT's forces, with a negative curvature along its mode. DFT relaxations from its two sides gave the structures before and after it. Those could stop at 0.05 eV/Å, so either may be a shelf and no true minimum.", "top_above_the_reactants_eV": {"rev-vdW-DF2": 1.56, "r²SCAN+rVV10": 1.96, "optB88-vdW": 1.72, "RPBE": 1.44, "range": "0.52 eV, 31% of their mean size (0.40 eV without RPBE)"}, "rates": {"about": "By transition-state theory, at kT/h over the highest in free energy of the top and the two sides, with no tunnelling, diffusion or count of equivalent paths. Where two fragments meet, a constant is per site, and is to be multiplied by both coverages. The adsorbate's atoms vibrate harmonically on a rigid slab, with imaginary modes and those under 50 cm⁻¹ raised to that, which understates the entropy of what is loosely bound.", "°C": [200, 300, 400], "forward": {"rev-vdW-DF2_zero_point_change_to_the_top_eV": 0.09, "rev-vdW-DF2_prefactor_over_the_top_at_300_°C_per_s": "2.0e+13", "log10_rate_constant_per_s": {"rev-vdW-DF2": [-4.4, -1.3, 0.9], "r²SCAN+rVV10": [-8.6, -4.7, -2.0], "optB88-vdW": [-6.0, -2.7, -0.3], "RPBE": [-3.1, -0.2, 1.8], "range": [5.5, 4.5, 3.8], "range_without_RPBE": [4.2, 3.4, 2.9]}}}, "in_rev-vdW-DF2": {"apart": {"Ti(NH2)F4*": "Ti to 1 N and 4 Ti; F to 1 Ti (×3); N to 1 Ti", "H*": "H to 1 Ti", "Ti(NH2)F3*": "Ti to 1 N and 4 Ti; F to 1 Ti (×3); N to 1 Ti"}, "along_the_path": {"before": {"eV_against_the_top_on_the_structures_mesh": -1.18, "parting_Ti1–F4_Å": 2.02, "forming_F4–H9_Å": 2.23, "bonded": "Ti to 1 N and 4 Ti; F to 1 Ti (×3); N to 1 Ti; H to 1 N"}, "top": {"eV_against_the_top_on_the_structures_mesh": 0.0, "parting_Ti1–F4_Å": 3.6, "forming_F4–H9_Å": 0.98, "bonded": "Ti to 1 N and 4 Ti; F to 1 Ti (×2); N to 1 Ti"}, "after": {"eV_against_the_top_on_the_structures_mesh": -0.8, "parting_Ti1–F4_Å": 5.39, "forming_F4–H9_Å": 1.01, "bonded": "Ti to 1 N and 4 Ti; F to 1 Ti (×4); N to 1 Ti"}}, "at_the_top": {"bonds_to_the_slab_Å": {"Ti1–N(s)": [2.01], "Ti1–Ti(s)": [2.99, 3.05, 3.05, 3.15], "F3–Ti(s)": [2.1], "F5–Ti(s)": [2.1], "N6–Ti(s)": [2.19]}, "own_bonds_Å": {"Ti1–F2": 1.79, "Ti1–F3": 1.96, "Ti1–F5": 1.96, "Ti1–N6": 2.02, "N6–H7": 1.02, "N6–H8": 1.02, "F4–H9": 0.98}, "bader_charge_e": -0.62, "bader_charges_e": {"Ti1": 2.07, "F2": -0.62, "F3": -0.73, "F4": -0.76, "F5": -0.73, "N6": -1.22, "H7": 0.36, "H8": 0.36, "H9": 0.65}, "work_function_eV": {"clean": 3.17, "with_it": 4.36}, "d_band_centre_of_the_bonded_atoms_when_clean_eV": 0.79, "largest_move_of_a_slab_atom_Å": 0.14, "wavenumbers_cm-1": "70i 28 95 97 123 133 170 191 213 214 250 315 327 351 409 470 535 545 672 688 703 792 845 1470 2882 3369 3459", "structure_Å": "Ti1 0.00 0.00 2.09; F2 -1.00 -0.21 3.56; F3 -0.34 1.92 2.04; F4 -3.53 -0.60 2.45; F5 0.42 -1.91 2.04; N6 1.98 0.40 2.16; H7 2.53 -0.34 2.60; H8 2.20 1.29 2.61; H9 -3.97 -0.74 1.58; Ti(s) -0.48 2.13 -0.04; Ti(s) 2.08 0.42 -0.03; Ti(s) -2.20 -0.44 -0.13; Ti(s) 0.38 -2.16 -0.04; N(s) -0.07 -0.02 0.08"}}, "notes": ["HF* has no energy, as it relaxed to F* + H*."], "run_times": ["a search for a fragment's poses with the learned potential PET-MAD (104 atoms): 449 s on 16 vCPUs (AMD EPYC).", "a search for a step's saddles with the learned potential PET-MAD (105 atoms): 2,688 s on 16 vCPUs (Intel Xeon).", "rev-vdW-DF2 search for a saddle and its ends in our DFT code, with the learned potential PET-MAD choosing the steps, 2 runs (105 atoms): 517 to 1,229 s each on 16 vCPUs (AMD EPYC, Intel Xeon).", "rev-vdW-DF2 relaxation of a slab in our DFT code (96 atoms): 72 s on 16 vCPUs (Intel Xeon).", "rev-vdW-DF2 single point on a slab in our DFT code, with a search for lower electronic states, 3 runs (96 to 105 atoms): 50 to 354 s each on 16 vCPUs (AMD EPYC, Intel Xeon).", "r²SCAN+rVV10 single point on a slab in our DFT code, with a search for lower electronic states, 2 runs (96 to 105 atoms): 131 to 168 s each on 16 vCPUs (AMD EPYC).", "optB88-vdW single point on a slab in our DFT code, with a search for lower electronic states, 2 runs (96 to 105 atoms): 69 to 105 s each on 16 vCPUs (AMD EPYC, Intel Xeon).", "RPBE single point on a slab in our DFT code, with a search for lower electronic states, 2 runs (96 to 105 atoms): 47 to 175 s each on 16 vCPUs (Intel Xeon).", "searches for saddles and their ends with a learned potential, and not DFT (105 atoms): 28 s on one shared H100.", "rev-vdW-DF2 force constants of an adsorbate by finite differences in our DFT code, 2 runs (105 atoms): 581 to 896 s each on 16 vCPUs (Intel Xeon)."]}